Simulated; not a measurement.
{"formula": "ZrP2", "space_group": "Pnma", "property": "Seebeck coefficient against doping and temperature", "of": {"carriers": "holes"}, "method": {"name": "Boltzmann equation at a constant relaxation time, on HSE06's bands with spin–orbit coupling, as our own script fitted them to its levels and r²SCAN's", "program": "The DFT code and BoltzTraP2 26.3.1", "known_error": "In our tests on five undoped semimetals at 300 K, it had the wrong sign in two, and missed the measured coefficients by 8 to 79 μV/K, while it gave another, Fe₂VAl, a false gap of about 1 eV. In later tests with the DFT code on ScAs and WSi₂, whose bands overlap by over 1 eV, it had the right signs, and missed their small coefficients by up to 7 μV/K. Our only test on a doped crystal whose bands overlap by over 0.1 eV in r²SCAN was Cu₃SbSe₄, which is really a semiconductor, and there it missed measured coefficients by up to 370 μV/K. Our checks add no k-points between the lines that a note describes, so a value can occasionally be off by several times what they show, above all where many bands cross near an edge, as in a supercell."}, "notes": ["Each mass is that of one parabolic band with as many holes and the same conductivity or Seebeck coefficient. Those are of the holes alone, and count the undoped crystal's own among them.", "The values without an axis are for grains of all orientations side by side.", "While one sign of carrier conducts, the coefficient depends on how the relaxation time changes with energy, and not on its length. The second set of values has scattering in proportion to the density of states, which in doped crystals missed measurements by more, nearly always falling short, and sometimes had the wrong sign. Among undoped semimetals it had the measured sign in CoSi, NbP, NbAs, TaAs and ScAs, but on r²SCAN's bands not in Fe₂VAl.", "Doping only moves the Fermi level in the static crystal's bands, which is crude at 10²¹ per cm³. Phonon drag and polarons are left out, and whether the crystal can be so doped or so heated isn't calculated."], "caution": "Some of these results are doubtful; see the notes after them.", "values": {"net_doping_per_cm3": [1e+18, 1e+19, 1e+20, 1e+21], "seebeck_coefficient_microvolt_per_K": {"300 K": [-1, -1, -2, -1], "600 K": [-4, -4, -4, 0], "900 K": [-7, -7, -6, 3]}, "seebeck_coefficient_with_scattering_by_density_of_states_microvolt_per_K": {"300 K": [2, 2, 4, -1], "600 K": [3, 3, 3, 10], "900 K": [8, 8, 8, 16]}, "seebeck_coefficient_by_axis_microvolt_per_K": {"a": {"300 K": [-18, -18, -19, -26], "600 K": [-32, -32, -33, -41], "900 K": [-42, -42, -43, -45]}, "b": {"300 K": [20, 20, 18, 9], "600 K": [33, 33, 31, 20], "900 K": [36, 36, 36, 30]}, "c": {"300 K": [-9, -9, -8, 9], "600 K": [-15, -15, -14, 10], "900 K": [-18, -18, -16, 7]}}, "conductivity_over_relaxation_time_1e18_per_ohm_m_s": {"300 K": [110, 110, 110, 100], "600 K": [110, 110, 110, 100], "900 K": [110, 110, 110, 110]}, "conductivity_over_relaxation_time_by_axis_1e18_per_ohm_m_s": {"a": {"300 K": [150, 140, 140, 87], "600 K": [140, 140, 140, 90], "900 K": [140, 140, 140, 96]}, "b": {"300 K": [130, 130, 130, 170], "600 K": [130, 130, 130, 170], "900 K": [130, 130, 130, 170]}, "c": {"300 K": [53, 53, 52, 50], "600 K": [54, 54, 54, 52], "900 K": [56, 56, 56, 55]}}, "undoped_seebeck_coefficient_microvolt_per_K": {"300 K": -1, "600 K": -4, "900 K": -7}, "undoped_seebeck_coefficient_with_scattering_by_density_of_states_microvolt_per_K": {"300 K": 2, "600 K": 3, "900 K": 8}, "undoped_seebeck_coefficient_by_axis_microvolt_per_K": {"a": {"300 K": -18, "600 K": -31, "900 K": -42}, "b": {"300 K": 20, "600 K": 33, "900 K": 36}, "c": {"300 K": -9, "600 K": -15, "900 K": -18}}, "undoped_conductivity_over_relaxation_time_1e18_per_ohm_m_s": {"300 K": 110, "600 K": 110, "900 K": 110}, "undoped_conductivity_over_relaxation_time_by_axis_1e18_per_ohm_m_s": {"a": {"300 K": 150, "600 K": 140, "900 K": 140}, "b": {"300 K": 130, "600 K": 130, "900 K": 130}, "c": {"300 K": 53, "600 K": 54, "900 K": 56}}, "undoped_carriers_of_each_sign_per_cm3": {"300 K": 5.2e+20, "600 K": 5.5e+20, "900 K": 6.1e+20}, "fermi_level_below_the_valence_band_top_eV": {"300 K": [0.29, 0.29, 0.3, 0.45], "600 K": [0.29, 0.29, 0.3, 0.45], "900 K": [0.29, 0.29, 0.31, 0.45]}, "conductivity_mass_in_electron_masses": {"300 K": [0.22, 0.23, 0.23, 0.34], "600 K": [0.24, 0.24, 0.25, 0.36], "900 K": [0.27, 0.27, 0.28, 0.38]}, "seebeck_mass_in_electron_masses": {"300 K": [0.42, 0.42, 0.41, 0.42], "600 K": [0.45, 0.45, 0.44, 0.42], "900 K": [0.48, 0.48, 0.48, 0.46]}, "highest_power_factor_over_relaxation_time_1e10_W_per_m_K2_s": {"600 K": null, "900 K": null}, "doping_at_that_power_factor_per_cm3": {"600 K": null, "900 K": null}, "seebeck_coefficient_at_that_power_factor_microvolt_per_K": {"600 K": null, "900 K": null}, "overlap_of_these_bands_eV": 0.58}, "structure": {"cell": {"a": 6.516, "b": 3.526, "c": 8.794}, "sites": [["Zr", "4c", 0.2186, 0.25, 0.1623], ["P", "4c", 0.097, 0.25, 0.8545], ["P", "4c", 0.108, 0.25, 0.4606]], "relaxed_in": "r²SCAN", "starting_structure": "a measured one from the Crystallography Open Database"}, "ground_state": {"method": "r²SCAN", "program": "dft", "energy_above_hull_meV_per_atom": 0, "magnetic_order": "none"}, "notes_on_the_results": {"notes": ["The bands are r²SCAN's, corrected by a fit to HSE06's own levels at 56 k-points. Near the edges the fit misses a point that is left out of it by about 16 meV, on average.", "The bands have an overlap of 0.58 eV. A narrow gap or an overlap can change much with the method, and these results with it. HSE06 was made self-consistent on a thin k-mesh, which can widen a narrow gap by about 0.05 eV.", "Within 0.3 eV of their top, the valence bands have maxima at a point near k = (0.33, 0, 0.25) (4 valleys). Here k is in the reciprocal axes of the conventional cell. Valleys with a barrier of under 15 meV between them count as one. Where two bands cross, the interpolation can make the crossing look like a valley.", "The sums count the calculated bands' states within 1.2 eV of the band edges, with BoltzTraP2's limit on the Fermi function's argument (fd._FD_XMAX) set to 60. For the second set, our script finds the mean squared velocity at each energy in bins of 0.005 meV, on up to eight randomly shifted k-meshes.", "BoltzTraP2 interpolated the bands from 1,743 k-points that symmetry leaves distinct, and misses further points near the edges by about 5 meV. The crystal's lattice planes lie up to 8.8 Å apart, so each k-point near a band edge was put on a line of 12 across the zone, at right angles to those planes. As a check, the sums were repeated with lines of half as many, and with a Fourier series that is smoother from one line to the next, and on a coarser mesh of the interpolated bands, each time with other random shifts. That changes the given tables of Seebeck coefficients and conductivities by 5% or less, with a coefficient's size taken as at least 86 μV/K and at most 500. Any that it changes by over 5%, or doesn't give, is null, as is an axis's coefficient wherever its conductivity is. So is any mass or power factor that rests on one, or itself changes by over 10%, or whose best doping isn't settled.", "If the real crystal has a gap, even HSE06 may leave it too narrow or closed, since the structure was relaxed without one, which can move the bonds that set it.", "The undoped crystal's own electrons and holes change the coefficient by 10 μV/K or more up to 10²¹ per cm³ at 300 K, up to 10²¹ at 600 K and up to 10²¹ at 900 K, and the second set's often at heavier doping and lower temperature too. Those values, of which some even have their sign reversed, hang on the overlap, and on giving electrons and holes the same relaxation time.", "The undoped values hang on the overlap, and the coefficient above all on the assumption that electrons and holes have the same relaxation time. At 300, 600 and 900 K the two sets disagree even in its sign, so the bands alone don't settle it.", "The highest power factor is sought among the dopings of 10¹⁷ to 10²¹ per cm³ that give the coefficient the carriers' own sign, and leave the Fermi level within 0.5 eV of the overlap. At 300 K there is no such doping."]}, "run_times": {"this_property": ["r²SCAN+SOC single point with band energies, 11 runs (12 atoms, 270 k-points): from 14 s (bands at 4 k-points) to 40 s (bands at 126 k-points) on 16 vCPUs (AMD EPYC), summing to 5.2 min.", "Gaussian-process model of a hybrid's correction to the bands, 4 runs: 2 s each on 4 vCPUs (Intel Xeon), summing to 8 s.", "HSE06+SOC single point with band energies, 3 runs (12 atoms, 30 k-points, light settings): from 92 s (bands at 13 k-points) to 1.8 min (bands at 18 k-points) on 16 vCPUs (AMD EPYC), summing to 5.0 min.", "r²SCAN+SOC single point with band energies, 8 runs (12 atoms, 270 k-points): from 39 s to 79 s (both of those: bands at 135 k-points) on 16 vCPUs (Intel Xeon), summing to 7.7 min.", "BoltzTraP2, band interpolation and Boltzmann transport, 4 runs (12 atoms, 12 bands): from 39 s to 91 s (both of those: 1,743 irreducible k-points) on 4 vCPUs (AMD EPYC), summing to 4.0 min.", "BoltzTraP2, band interpolation and search for valleys (12 atoms, 12 bands, 674 irreducible k-points): 22 s on 4 vCPUs (AMD EPYC).", "Together these used 5.1 vCPU-hours."]}}